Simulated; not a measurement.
{"formula": "Y3In3ZrSe8", "space_group": "R-3m", "property": "Seebeck coefficient against doping and temperature", "of": {"carriers": "electrons"}, "method": {"name": "Boltzmann equation at a constant relaxation time, on r²SCAN's bands with spin–orbit coupling and without rVV10", "program": "The DFT code and BoltzTraP2 26.3.1", "known_error": "In our tests on 18 doped crystals with gaps under 1 eV in r²SCAN, it missed 76 measured coefficients by 24 μV/K in the median, and nine in ten by under 100."}, "notes": ["The undoped values hang on the gap, and the coefficient above all on the assumption that electrons and holes have the same relaxation time.", "Each mass is that of one parabolic band with as many electrons and the same conductivity or Seebeck coefficient. Those are of the electrons alone, and count the undoped crystal's own among them.", "While one sign of carrier conducts, the coefficient depends on how the relaxation time changes with energy, and not on its length. The second set of values has scattering in proportion to the density of states, which in doped crystals missed measurements by more, nearly always falling short, and sometimes had the wrong sign.", "Doping only moves the Fermi level in the static crystal's bands, which is crude at 10²¹ per cm³. Phonon drag and polarons are left out, and whether the crystal can be so doped or so heated isn't calculated."], "caution": "Some of these results are doubtful; see the notes after them.", "values": {"net_doping_per_cm3": [1e+18, 1e+19, 1e+20, 1e+21], "seebeck_coefficient_microvolt_per_K": {"300 K": [-402, -318, -133, -41], "600 K": [92, -150, -198, -80], "900 K": [94, 39, -208, -113]}, "seebeck_coefficient_with_scattering_by_density_of_states_microvolt_per_K": {"300 K": [83, -269, -111, 19], "600 K": [224, 193, -132, 0], "900 K": [171, 179, 35, -24]}, "seebeck_coefficient_by_axis_microvolt_per_K": {"a": {"300 K": [-467, -320, -134, -35], "600 K": [-68, -267, -199, -73], "900 K": [-28, -99, -232, -107]}, "c": {"300 K": [437, -213, -90, -161], "600 K": [297, 340, -158, -189], "900 K": [236, 251, 118, -195]}}, "conductivity_over_relaxation_time_1e18_per_ohm_m_s": {"300 K": [0.045, 0.38, 3.6, 22], "600 K": [0.55, 0.55, 3.2, 22], "900 K": [1.8, 1.7, 3.0, 20]}, "conductivity_over_relaxation_time_by_axis_1e18_per_ohm_m_s": {"a": {"300 K": [0.062, 0.57, 5.3, 31], "600 K": [0.46, 0.66, 4.7, 30], "900 K": [1.5, 1.5, 4.2, 29]}, "c": {"300 K": [0.0096, 0.015, 0.092, 3.1], "600 K": [0.72, 0.32, 0.14, 3.8], "900 K": [2.5, 2.0, 0.61, 3.9]}}, "undoped_seebeck_coefficient_microvolt_per_K": {"300 K": 187, "600 K": 117, "900 K": 99}, "undoped_seebeck_coefficient_with_scattering_by_density_of_states_microvolt_per_K": {"300 K": 381, "600 K": 220, "900 K": 170}, "undoped_seebeck_coefficient_by_axis_microvolt_per_K": {"a": {"300 K": -43, "600 K": -32, "900 K": -20}, "c": {"300 K": 453, "600 K": 289, "900 K": 234}}, "undoped_conductivity_over_relaxation_time_1e18_per_ohm_m_s": {"300 K": 0.031, "600 K": 0.58, "900 K": 1.9}, "undoped_conductivity_over_relaxation_time_by_axis_1e18_per_ohm_m_s": {"a": {"300 K": 0.025, "600 K": 0.46, "900 K": 1.5}, "c": {"300 K": 0.043, "600 K": 0.81, "900 K": 2.6}}, "undoped_carriers_of_each_sign_per_cm3": {"300 K": 2e+17, "600 K": 4.1e+18, "900 K": 1.5e+19}, "fermi_level_above_the_conduction_band_bottom_eV": {"300 K": [-0.09, -0.03, 0.05, 0.28], "600 K": [-0.16, -0.11, 0.02, 0.26], "900 K": [-0.2, -0.17, -0.04, 0.23]}, "conductivity_mass_in_electron_masses": {"300 K": [0.73, 0.73, 0.79, 1.3], "600 K": [0.85, 0.86, 0.9, 1.3], "900 K": [1.0, 1.0, 1.0, 1.4]}, "seebeck_mass_in_electron_masses": {"300 K": [1.2, 1.2, 1.1, 1.4], "600 K": [1.1, 1.1, 1.1, 1.4], "900 K": [1.1, 1.1, 1.1, 1.4]}, "highest_power_factor_over_relaxation_time_1e10_W_per_m_K2_s": {"300 K": 6.6, "600 K": 14, "900 K": 26}, "doping_at_that_power_factor_per_cm3": {"300 K": 7e+19, "600 K": 1e+21, "900 K": 1e+21}, "seebeck_coefficient_at_that_power_factor_microvolt_per_K": {"300 K": -162, "600 K": -80, "900 K": -113}, "with_a_coefficient_of_at_least_100_microvolt_per_K": {"highest_power_factor_over_relaxation_time_1e10_W_per_m_K2_s": {"600 K": 13}, "doping_at_that_power_factor_per_cm3": {"600 K": 2e+20}, "seebeck_coefficient_at_that_power_factor_microvolt_per_K": {"600 K": -157}}, "gap_of_these_bands_eV": 0.21}, "structure": {"cell": {"a": 8.073, "c": 22.926}, "sites": [["Y", "9d", 0.5, 0, 0.5], ["In", "9e", 0.5, 0, 0], ["Zr", "3b", 0, 0, 0.5], ["Se", "6c", 0, 0, 0.2372], ["Se", "18h", 0.1591, 0.8409, 0.5689]], "relaxed_in": "r²SCAN+rVV10", "starting_structure": "a calculated one from the Alexandria database"}, "ground_state": {"method": "r²SCAN+rVV10", "program": "dft", "energy_above_hull_meV_per_atom": 34, "magnetic_order": "none"}, "notes_on_the_results": {"notes": ["The undoped crystal's own electrons and holes change the coefficient by 10 μV/K or more up to 10¹⁸ per cm³ at 300 K, up to 10¹⁹ at 600 K and up to 10²⁰ at 900 K, and the second set's often at heavier doping and lower temperature too. Those values, of which some even have their sign reversed, hang on the gap, and on giving electrons and holes the same relaxation time. r²SCAN usually makes a gap too narrow. HSE06 gives these bands a gap of 0.48 eV.", "The bands have a gap of 0.21 eV, against a gap of 0.22 eV without spin–orbit coupling.", "Within 0.3 eV of their bottom, the conduction bands have minima at the zone-boundary point k = (0, 0, 1.5) (one valley), at the zone-boundary point k = (0, 0, 1.5) (one valley, 0.25 eV higher) and at the zone-boundary point k = (0, 0, 1.5) (one valley, 0.27 eV higher). Here k is in the reciprocal axes of the conventional cell. Valleys with a barrier of under 15 meV between them count as one. Where two bands cross, the interpolation can make the crossing look like a valley.", "The sums count the calculated bands' states within 1.2 eV of the band edges, with BoltzTraP2's limit on the Fermi function's argument (fd._FD_XMAX) set to 60. For the second set, our script finds the mean squared velocity at each energy in bins of 0.005 meV, on up to eight randomly shifted k-meshes.", "BoltzTraP2 interpolated the bands from 81 k-points that symmetry leaves distinct, and misses further points near the edges by about 1 meV. As a check, the sums were repeated with those further points in the interpolation, and on a coarser mesh of the interpolated bands, each time with other random shifts. That changes the given tables of Seebeck coefficients and conductivities by 3% or less, with a coefficient's size taken as at least 86 μV/K and at most 500.", "The values without an axis are for grains of all orientations side by side. It can conduct under 5% as well along c as it does at best, so the coefficient there is of little use, and a few carriers of the other sign can set it.", "The highest power factor is sought among the dopings of 10¹⁷ to 10²¹ per cm³ that give the coefficient the carriers' own sign, and leave the Fermi level within 0.5 eV of the gap. At 600 and 900 K it is still rising at one of those limits. At 600 K its coefficient is under 100 μV/K in size, so the carriers' own conduction of heat would leave a poor thermoelectric.", "The remaining notes are on the crystal's structure and ground state.", "In r²SCAN+rVV10, a gap as narrow as this crystal's is often half the real one, or less."]}, "run_times": {"this_property": ["r²SCAN single point, 2 runs (15 atoms): 10 s (25 k-points) and 17 s (108 k-points) on 4 vCPUs (AMD EPYC).", "r²SCAN single point with band energies (15 atoms, 4×4×4 k-mesh, bands at 52 k-points): 19 s on 16 vCPUs (AMD EPYC).", "r²SCAN single point with band energies (15 atoms, 4×4×4 k-mesh, bands at 22 k-points): 27 s on 4 vCPUs (AMD EPYC).", "r²SCAN+SOC single point with band energies, 4 runs (15 atoms, 4×4×4 k-mesh): from 30 s (bands at 16 k-points) to 62 s (bands at 63 k-points) on 16 vCPUs (Intel Xeon), summing to 2.7 min.", "BoltzTraP2, band interpolation and Boltzmann transport, 3 runs (15 atoms, 8 bands): from 24 s (109 irreducible k-points) to 51 s (81 irreducible k-points) on 4 vCPUs (AMD EPYC), summing to 1.7 min.", "BoltzTraP2, band interpolation and search for valleys (15 atoms, 8 bands, 81 irreducible k-points): 6 s on 4 vCPUs (Intel Xeon).", "Together these used 59 vCPU-minutes."]}}